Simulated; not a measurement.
{"formula": "Tl2CoBr2F2", "space_group": "C2/m", "property": "effective masses", "method": {"name": "r²SCAN+U+rVV10 without spin–orbit coupling or phonons, as the bare bands' conductivity masses, averaged over each edge's carriers at 300 K", "program": "The DFT code and BoltzTraP2 26.3.1"}, "notes": ["The layers lie in the ab plane.", "A carrier's mass is the harmonic mean over directions.", "The distance to the next band is the least at one k-point, among the states within 0.1 eV of the edge.", "Spin–orbit coupling on its heavy atoms can change the masses markedly.", "The moments are held in their order, which a real crystal may have lost at 300 K. Another order, even of nearly the same energy, can halve or double a heavy mass.", "Values are capped at 50 mₑ. A heavier mass is only rough, and the interpolation's noise can make it far too light.", "These masses can depend strongly on the U, and with the same U two codes differed by a quarter in one of our tests. Real carriers in such a crystal may hop as small polarons, which are left out.", "The remaining notes are on the crystal's structure and ground state.", "In our tests on five chlorides and bromides, the gap in r²SCAN with a U was up to 1.5 eV too narrow. We have tested no fluoride, whose gap may be several eV too narrow.", "r²SCAN+U+rVV10 can choose the wrong magnetic order, or give one to a crystal that really has none."], "caution": "Some of these results are doubtful; see the notes after them.", "values": {"electron_mass_mₑ": 18, "electron_masses_by_direction_mₑ": {"along b": 7.2, "along a": 42, "normal to the ab plane": "over 50"}, "electron_mass_within_layers_mₑ": 12, "electron_density_of_states_mass_mₑ": 13, "effective_density_of_conduction_states_at_300_K_per_cm3": 1.2e+21, "distance_to_the_next_conduction_band_of_its_spin_eV": 0.41, "hole_mass_mₑ": 1.1, "hole_masses_by_direction_mₑ": {"along a": 0.64, "normal to the ab plane": 1.5, "along b": 1.6}, "hole_mass_within_layers_mₑ": 0.92, "hole_density_of_states_mass_mₑ": 1.8, "effective_density_of_valence_states_at_300_K_per_cm3": 5.9e+19, "distance_to_the_next_valence_band_of_its_spin_eV": 0.1}, "structure": {"cell": {"a": 12.507, "b": 3.89, "c": 7.864, "beta": 122.93}, "sites": [["Tl", "4i", 0.1723, 0, 0.7198], ["Co", "2a", 0, 0, 0], ["Br", "4i", 0.4412, 0, 0.7328], ["F", "4i", 0.1745, 0, 0.0603]], "relaxed_in": "r²SCAN+U+rVV10 (U = 2.3 eV on Co)", "starting_structure": "a calculated one from the Alexandria database"}, "ground_state": {"method": "r²SCAN+U+rVV10", "program": "dft", "energy_above_hull_meV_per_atom": 70, "magnetic_order": "antiferromagnetic"}, "notes_on_the_results": {"notes": ["Electrons: 7.17 mₑ along b, 42.3 along a and 1300 normal to the ab plane, with a harmonic mean of 18.3. Within the layers the mass runs from 7.17 mₑ along b to 42.3 along a, with a harmonic mean of 12.3. Their density-of-states mass, with all bands and valleys, is 13.4 mₑ. At the edge's own wavevector, the next band of its spin lies 0.51 eV higher. Among the states within 0.1 eV of the edge, that vertical distance falls to about 0.41 eV.", "HSE06 puts a band edge in another valley, so the masses may differ from these.", "The magnetic cell is twice as large as the crystal's primitive cell. That folds the bands, so the next band can be the same one, brought from another wavevector."], "on_the_method": {"known_error": "We have no test on magnets or on bands as narrow as its electrons', whose masses depend strongly on the functional and the U, and whose real carriers often hop as small polarons."}}, "run_times": {"this_property": ["r²SCAN+U+rVV10 single point with band energies, 5 runs (14 atoms, 120 k-points, spin-polarised): from 23 s (bands at 64 k-points) to 2.6 min (bands at 320 k-points) on 16 vCPUs (Intel Xeon), summing to 5.8 min.", "BoltzTraP2, band interpolation and Boltzmann transport (14 atoms, 14 bands, 551 irreducible k-points): 7 s on 4 vCPUs (Intel Xeon).", "Together these used 93 vCPU-minutes."]}}